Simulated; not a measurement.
{"formula": "NaTlO", "space_group": "Pmmn", "property": "relaxed structure and formation energy", "method": {"name": "r²SCAN+rVV10", "program": "our DFT code", "known_error": "On layered crystals in our tests, it missed measured formation enthalpies by 0.08 eV per atom and volumes by 1.9% on average. Its competing phases and elements may have used any of our builds. Put on one zero, their energies agreed within 0.13 meV per atom in nine of ten, but about one magnetic run in fifty ended in another state."}, "notes": ["A learned potential took the relaxation's first steps, and DFT finished it. No distortion of lower symmetry was looked for, except any that an order of spins or orbitals brings, so the crystal may be unstable against one.", "The values with spin–orbit coupling rest on a further run, with no atom moved. All the others leave it out. In our tests on six compounds, our DFT code and VASP differed by 0.01 eV per atom on average in the coupling's effect on the formation energy.", "The hull is built from a list of measured and predicted phases of these elements, in the same method. Most of those were relaxed by a learned potential and then loosely by DFT, which in a few left the potential's cell as it was.", "Without spin–orbit coupling, which lowers free atoms of Tl, Pb, Bi and Po, the cohesive energy is too high.", "The formation energy is relative to bcc Na, hcp Tl and O₂ molecules."], "caution": "Some of these results are doubtful; see the notes after them.", "values": {"formation_energy_eV_per_atom": -1.069, "energy_above_hull_meV_per_atom": 28, "cohesive_energy_eV_per_atom": 3.18, "band_gap_eV": 0.7, "gap_is_direct": false, "least_direct_gap_eV": 1.51, "density_g_per_cm3": 6.94, "volume_Å3_per_atom": 19.41, "magnetic_order": "none", "formation_energy_with_spin_orbit_eV_per_atom": -1.041, "band_gap_with_spin_orbit_eV": 0.66, "least_direct_gap_with_spin_orbit_eV": 1.46, "dimensions_of_bonding": 2, "is_polar": false, "nearest_neighbours_Å": {"Na–O": 2.33, "Tl–O": 2.36}, "neighbours": {"Na": "4 O (2 at 2.33 and 2 at 2.34 Å) [NaO₄, with angles of 95, 100 and 151°]", "Tl": "2 O at 2.36 Å (94° apart)", "O": "4 Na (2 at 2.33 and 2 at 2.34 Å) and 2 Tl at 2.36 Å [ONa₄Tl₂ octahedron, angles 80 to 100°]"}, "shortest_distances_of_other_pairs_Å": {"Na–Na": 3.01, "Na–Tl": 3.2, "Tl–Tl": 3.44}, "lowest_mixture_of_other_formulas": [{"formula": "Na3TlO2", "space_group": "Pnma", "share_of_atoms": 0.667, "formation_energy_eV_per_atom": -1.266, "structure_is_from": "the Materials Project"}, {"formula": "Tl2O", "space_group": "R-3m", "share_of_atoms": 0.333, "formation_energy_eV_per_atom": -0.68, "structure_is_from": "the Materials Project"}], "energy_above_that_mixture_meV_per_atom": 2}, "structure": {"origin_choice": 2, "cell": {"a": 3.442, "b": 4.519, "c": 7.488}, "sites": [["Na", "2a", 0.25, 0.25, 0.0671], ["Tl", "2a", 0.25, 0.25, 0.6394], ["O", "2b", 0.25, 0.75, 0.1445]], "relaxed_in": "r²SCAN+rVV10", "before_relaxation": {"source": "a calculated one from the Open Quantum Materials Database", "space_group": "Pmmn", "origin_choice": 2, "cell": {"a": 3.494, "b": 4.507, "c": 7.782}, "sites": [["Na", "2a", 0.25, 0.25, 0.0631], ["Tl", "2a", 0.25, 0.25, 0.6432], ["O", "2b", 0.25, 0.75, 0.1458]]}}, "notes_on_the_results": {"notes": ["With a gap as narrow as this crystal's, r²SCAN+rVV10 can put the wrong valley lowest, as it does in Ge.", "Through its 4 O, Na shares edges with 4 Na, and corners with 4 Na (Na–O–Na 95 to 151°). That count leaves out Tl.", "The strongest bonds, judged by their lengths, form layers, and the shortest contact between those is Tl–Tl at 3.52 Å.", "The crystal lies 28 meV per atom above another structure of this formula, one built by analogy with a form of KTlO, in space group C2/m. That structure has a formation energy of −1.097 eV per atom and 18.5 Å³ per atom, and is listed with 6 atoms in its primitive cell. On its own mesh of k-points, that structure's gap is 1.1 eV in r²SCAN+rVV10.", "No moments survive from a start with parallel spins.", "The band gap is indirect, from a point near k = (0.12, 0, 0) to a point near k = (0, 0.28, 0.5). The least direct gap lies at a point near k = (0, 0.17, 0.03). Here k is in the reciprocal axes of the conventional cell.", "At its size, the gap in r²SCAN+rVV10 is typically 20 to 40% too narrow, by our tests, and can be under half the real one."]}, "run_times": {"relaxation_and_ground_state": ["The learned potential PET-MAD, first guess at the structure, which DFT may not use (6 atoms): 11 s on 4 vCPUs (Intel Xeon).", "Our DFT code, r²SCAN+rVV10 single point, 2 runs (6 atoms): 6 s (108 k-points) and 10 s (80 k-points, spin-polarised) on 4 vCPUs (Intel Xeon).", "Our DFT code, r²SCAN+rVV10 relaxation (6 atoms, 168 k-points, 9 steps): 27 s on 4 vCPUs (Intel Xeon).", "Our DFT code, r²SCAN+rVV10 relaxation (6 atoms, 336 k-points, 3 steps): 6 s on 16 vCPUs (Intel Xeon).", "Our DFT code, r²SCAN+rVV10 single point with band energies, 4 runs (6 atoms, 180 k-points): from 10 s (bands at 15 k-points) to 13 s (bands at 194 k-points) on 4 vCPUs (Intel Xeon), summing to 45 s.", "Our DFT code, r²SCAN+rVV10+SOC single point with band energies (6 atoms, 108 k-points, bands at 15 k-points): 9 s on 16 vCPUs (Intel Xeon).", "Together these used 11 vCPU-minutes."]}}